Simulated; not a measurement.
{"series": "The ions of Ir(CO)2X, in the gas", "what_changes": "the ligand X", "about": "These values are gathered from the members' own records, and the series may have further members that aren't given here. A pair of members is compared in the methods that have both. The methods disagree on it if two put it in opposite orders, each by more than any stated margin, and it's otherwise too close to tell if one is within that margin. Signs are counted likewise. A percentage is null where the mean size is within the margin. Agreement between methods doesn't show that they're right.", "quantities": [{"quantity": "the vertical ionisation energy, in eV", "methods_and_checks": ["Single points in PySCF, in a triple-zeta basis with diffuse functions (quadruple zeta for CCSD(T)), on ωB97X-D3(BJ) structures, with a shared spin–orbit shift and, unless the value is vertical, zero-point energy. A member may never have been made. The check that follows covers only the members that are marked as within it. On 24 measured vertical ionisation energies of transition metals' compounds (d⁰ and d¹⁰ halides and oxides, metallocenes and two carbonyls), ωB97M-V is off by a mean of 0.22 eV (2.3%), which passes the limit of 5% that was set beforehand, as do its trends."], "members": [{"member": "IrCp(CO)2 (X = Cp)", "ωB97M-V": 7.66, "PBE0-D3(BJ)": 7.66, "r²SCAN-D4": 7.63, "B2GP-PLYP-D3(BJ)": 7.72}, {"member": "Ir(MeCp)(CO)2 (X = MeCp, methylcyclopentadienyl)", "ωB97M-V": 7.54, "PBE0-D3(BJ)": 7.52, "r²SCAN-D4": 7.49, "B2GP-PLYP-D3(BJ)": 7.59}, {"member": "Ir(EtCp)(CO)2 (X = EtCp, ethylcyclopentadienyl)", "ωB97M-V": 7.46, "PBE0-D3(BJ)": 7.43, "r²SCAN-D4": 7.39, "B2GP-PLYP-D3(BJ)": 7.5}, {"member": "Ir(C5Me5)(CO)2 (X = C5Me5, pentamethylcyclopentadienyl)", "ωB97M-V": 6.9, "PBE0-D3(BJ)": 6.84, "r²SCAN-D4": 6.77, "B2GP-PLYP-D3(BJ)": 6.92}, {"member": "Ir(allyl)(CO)2 (X = allyl, allyl)", "ωB97M-V": 8.02, "PBE0-D3(BJ)": 8.13, "r²SCAN-D4": 8.22, "B2GP-PLYP-D3(BJ)": 8.37, "CCSD(T)": 8.27}, {"member": "IrH(CO)2 (X = H)", "ωB97M-V": 8.36, "PBE0-D3(BJ)": 8.54, "r²SCAN-D4": 8.65, "B2GP-PLYP-D3(BJ)": 8.69, "CCSD(T)": 8.6}, {"member": "IrMe(CO)2 (X = Me)", "ωB97M-V": 8.61, "PBE0-D3(BJ)": 8.69, "r²SCAN-D4": 8.74, "B2GP-PLYP-D3(BJ)": 8.91, "CCSD(T)": 8.84}, {"member": "Ir(SiH3)(CO)2 (X = SiH3, silyl)", "ωB97M-V": 8.34, "PBE0-D3(BJ)": 8.49, "r²SCAN-D4": 8.59, "B2GP-PLYP-D3(BJ)": 8.7, "CCSD(T)": 8.61}, {"member": "IrF(CO)2 (X = F)", "ωB97M-V": 9.7, "PBE0-D3(BJ)": 9.79, "r²SCAN-D4": 9.8, "B2GP-PLYP-D3(BJ)": 10.01, "CCSD(T)": 9.92}, {"member": "IrCl(CO)2 (X = Cl)", "ωB97M-V": 9.5, "PBE0-D3(BJ)": 9.55, "r²SCAN-D4": 9.56, "B2GP-PLYP-D3(BJ)": 9.77, "CCSD(T)": 9.69}, {"member": "IrBr(CO)2 (X = Br)", "ωB97M-V": 9.39, "PBE0-D3(BJ)": 9.41, "r²SCAN-D4": 9.41, "B2GP-PLYP-D3(BJ)": 9.63, "CCSD(T)": 9.56}, {"member": "IrI(CO)2 (X = I)", "ωB97M-V": 9.18, "PBE0-D3(BJ)": 9.17, "r²SCAN-D4": 9.1, "B2GP-PLYP-D3(BJ)": 9.37, "CCSD(T)": 9.3}, {"member": "Ir(acac)(CO)2 (X = acac, acetylacetonato)", "ωB97M-V": 8.16, "PBE0-D3(BJ)": 8.2, "r²SCAN-D4": 8.16, "B2GP-PLYP-D3(BJ)": 8.48}, {"member": "Ir(hfac)(CO)2 (X = hfac, hexafluoroacetylacetonato)", "ωB97M-V": 8.92, "PBE0-D3(BJ)": 8.98, "r²SCAN-D4": 9.02, "B2GP-PLYP-D3(BJ)": 9.25}, {"member": "Ir(thd)(CO)2 (X = thd, 2,2,6,6-tetramethyl-3,5-heptanedionato)", "ωB97M-V": 8.05, "PBE0-D3(BJ)": 8.07, "r²SCAN-D4": 7.98, "B2GP-PLYP-D3(BJ)": 8.36}, {"member": "Ir(Me-amd)(CO)2 (X = Me-amd, N,N'-dimethylacetamidinato)", "ωB97M-V": 7.55, "PBE0-D3(BJ)": 7.46, "r²SCAN-D4": 7.38, "B2GP-PLYP-D3(BJ)": 7.75}, {"member": "Ir(iPr-amd)(CO)2 (X = iPr-amd, N,N'-diisopropylacetamidinato)", "ωB97M-V": 7.41, "PBE0-D3(BJ)": 7.29, "r²SCAN-D4": 7.21, "B2GP-PLYP-D3(BJ)": 7.59}], "agreement": {"margin": 0.05, "all methods": {"on_each_member's_sign": {"agree": 17, "disagree": 0}, "on_each_pair's_order": {"agree": 128, "disagree": 3, "too_close_to_tell": 5}}, "PBE0-D3(BJ) against ωB97M-V": {"on_each_member's_sign": {"agree": 17, "disagree": 0}, "on_each_pair's_order": {"agree": 131, "disagree": 0, "too_close_to_tell": 5}, "mean_difference": 0.0276, "mean_absolute_difference_as_percent_of_the_mean_size": 0.8, "mean_absolute_difference_in_changes_between_members_as_percent_of_their_mean_size": 9.7}, "r²SCAN-D4 against ωB97M-V": {"on_each_member's_sign": {"agree": 17, "disagree": 0}, "on_each_pair's_order": {"agree": 130, "disagree": 1, "too_close_to_tell": 5}, "mean_difference": 0.0206, "mean_absolute_difference_as_percent_of_the_mean_size": 1.4, "mean_absolute_difference_in_changes_between_members_as_percent_of_their_mean_size": 17.2}, "B2GP-PLYP-D3(BJ) against ωB97M-V": {"on_each_member's_sign": {"agree": 17, "disagree": 0}, "on_each_pair's_order": {"agree": 130, "disagree": 0, "too_close_to_tell": 6}, "mean_difference": 0.227, "mean_absolute_difference_as_percent_of_the_mean_size": 2.7, "mean_absolute_difference_in_changes_between_members_as_percent_of_their_mean_size": 13.8}, "CCSD(T) against ωB97M-V": {"on_each_member's_sign": {"agree": 8, "disagree": 0}, "on_each_pair's_order": {"agree": 27, "disagree": 0, "too_close_to_tell": 1}, "mean_difference": 0.211, "mean_absolute_difference_as_percent_of_the_mean_size": 2.4, "mean_absolute_difference_in_changes_between_members_as_percent_of_their_mean_size": 7.6}}}, {"quantity": "the adiabatic ionisation energy, in eV", "methods_and_checks": ["Single points in PySCF, in a triple-zeta basis with diffuse functions (quadruple zeta for CCSD(T)), on ωB97X-D3(BJ) structures, with a shared spin–orbit shift and, unless the value is vertical, zero-point energy. A member may never have been made. Each ion has the lowest form that any start reached. Other isomers weren't searched for, and may lie lower. The check that follows covers only the members that are marked as within it. On 23 measured adiabatic ionisation energies of transition metals' compounds (small oxides, carbonyls, Cp compounds and three monofluorides), ωB97M-V is off by a mean of 0.22 eV (2.9%), which passes the limit of 5% that was set beforehand, as do its trends."], "members": [{"member": "IrCp(CO)2 (X = Cp)", "ωB97M-V": 7.36, "PBE0-D3(BJ)": 7.45, "r²SCAN-D4": 7.49, "B2GP-PLYP-D3(BJ)": 7.56}, {"member": "Ir(MeCp)(CO)2 (X = MeCp, methylcyclopentadienyl)", "ωB97M-V": 7.17, "PBE0-D3(BJ)": 7.23, "r²SCAN-D4": 7.26, "B2GP-PLYP-D3(BJ)": 7.36}, {"member": "Ir(EtCp)(CO)2 (X = EtCp, ethylcyclopentadienyl)", "ωB97M-V": 7.15, "PBE0-D3(BJ)": 7.21, "r²SCAN-D4": 7.25, "B2GP-PLYP-D3(BJ)": 7.33}, {"member": "Ir(C5Me5)(CO)2 (X = C5Me5, pentamethylcyclopentadienyl)", "ωB97M-V": 6.64, "PBE0-D3(BJ)": 6.67, "r²SCAN-D4": 6.67, "B2GP-PLYP-D3(BJ)": 6.77}, {"member": "Ir(allyl)(CO)2 (X = allyl, allyl)", "ωB97M-V": 7.83, "PBE0-D3(BJ)": 8.04, "r²SCAN-D4": 8.17, "B2GP-PLYP-D3(BJ)": 8.26, "CCSD(T)": 8.13}, {"member": "IrH(CO)2 (X = H)", "ωB97M-V": 7.91, "PBE0-D3(BJ)": 8.18, "r²SCAN-D4": 8.36, "B2GP-PLYP-D3(BJ)": 8.33, "CCSD(T)": 8.19}, {"member": "IrMe(CO)2 (X = Me)", "ωB97M-V": 7.89, "PBE0-D3(BJ)": 8.12, "r²SCAN-D4": 8.27, "B2GP-PLYP-D3(BJ)": 8.23, "CCSD(T)": 8.1}, {"member": "Ir(SiH3)(CO)2 (X = SiH3, silyl)", "ωB97M-V": 7.79, "PBE0-D3(BJ)": 8.02, "r²SCAN-D4": 8.18, "B2GP-PLYP-D3(BJ)": 8.21, "CCSD(T)": 8.09}, {"member": "IrF(CO)2 (X = F)", "ωB97M-V": 9.41, "PBE0-D3(BJ)": 9.61, "r²SCAN-D4": 9.71, "B2GP-PLYP-D3(BJ)": 9.87, "CCSD(T)": 9.73}, {"member": "IrCl(CO)2 (X = Cl)", "ωB97M-V": 9.26, "PBE0-D3(BJ)": 9.41, "r²SCAN-D4": 9.44, "B2GP-PLYP-D3(BJ)": 9.68, "CCSD(T)": 9.53}, {"member": "IrBr(CO)2 (X = Br)", "ωB97M-V": 9.14, "PBE0-D3(BJ)": 9.24, "r²SCAN-D4": 9.26, "B2GP-PLYP-D3(BJ)": 9.48, "CCSD(T)": 9.36}, {"member": "IrI(CO)2 (X = I)", "ωB97M-V": 8.87, "PBE0-D3(BJ)": 8.92, "r²SCAN-D4": 8.92, "B2GP-PLYP-D3(BJ)": 9.08, "CCSD(T)": 9.0}, {"member": "Ir(acac)(CO)2 (X = acac, acetylacetonato)", "ωB97M-V": 7.9, "PBE0-D3(BJ)": 8.03, "r²SCAN-D4": 8.13, "B2GP-PLYP-D3(BJ)": 8.32}, {"member": "Ir(hfac)(CO)2 (X = hfac, hexafluoroacetylacetonato)", "ωB97M-V": 8.65, "PBE0-D3(BJ)": 8.8, "r²SCAN-D4": 8.9, "B2GP-PLYP-D3(BJ)": 9.08}, {"member": "Ir(thd)(CO)2 (X = thd, 2,2,6,6-tetramethyl-3,5-heptanedionato)", "ωB97M-V": 7.8, "PBE0-D3(BJ)": 7.91, "r²SCAN-D4": 7.99, "B2GP-PLYP-D3(BJ)": 8.21}, {"member": "Ir(Me-amd)(CO)2 (X = Me-amd, N,N'-dimethylacetamidinato)", "ωB97M-V": 7.26, "PBE0-D3(BJ)": 7.23, "r²SCAN-D4": 7.18, "B2GP-PLYP-D3(BJ)": 7.51}, {"member": "Ir(iPr-amd)(CO)2 (X = iPr-amd, N,N'-diisopropylacetamidinato)", "ωB97M-V": 7.13, "PBE0-D3(BJ)": 7.05, "r²SCAN-D4": 7.01, "B2GP-PLYP-D3(BJ)": 7.35}], "agreement": {"margin": 0.05, "all methods": {"on_each_member's_sign": {"agree": 17, "disagree": 0}, "on_each_pair's_order": {"agree": 118, "disagree": 3, "too_close_to_tell": 15}}, "PBE0-D3(BJ) against ωB97M-V": {"on_each_member's_sign": {"agree": 17, "disagree": 0}, "on_each_pair's_order": {"agree": 123, "disagree": 0, "too_close_to_tell": 13}, "mean_difference": 0.115, "mean_absolute_difference_as_percent_of_the_mean_size": 1.6, "mean_absolute_difference_in_changes_between_members_as_percent_of_their_mean_size": 11.7}, "r²SCAN-D4 against ωB97M-V": {"on_each_member's_sign": {"agree": 17, "disagree": 0}, "on_each_pair's_order": {"agree": 122, "disagree": 2, "too_close_to_tell": 12}, "mean_difference": 0.178, "mean_absolute_difference_as_percent_of_the_mean_size": 2.5, "mean_absolute_difference_in_changes_between_members_as_percent_of_their_mean_size": 19.9}, "B2GP-PLYP-D3(BJ) against ωB97M-V": {"on_each_member's_sign": {"agree": 17, "disagree": 0}, "on_each_pair's_order": {"agree": 122, "disagree": 0, "too_close_to_tell": 14}, "mean_difference": 0.322, "mean_absolute_difference_as_percent_of_the_mean_size": 4.0, "mean_absolute_difference_in_changes_between_members_as_percent_of_their_mean_size": 13.5}, "CCSD(T) against ωB97M-V": {"on_each_member's_sign": {"agree": 8, "disagree": 0}, "on_each_pair's_order": {"agree": 24, "disagree": 0, "too_close_to_tell": 4}, "mean_difference": 0.254, "mean_absolute_difference_as_percent_of_the_mean_size": 3.0, "mean_absolute_difference_in_changes_between_members_as_percent_of_their_mean_size": 8.8}}}, {"quantity": "the adiabatic electron affinity, in eV", "methods_and_checks": ["Single points in PySCF, in a triple-zeta basis with diffuse functions (quadruple zeta for CCSD(T)), on ωB97X-D3(BJ) structures, with a shared spin–orbit shift and, unless the value is vertical, zero-point energy. A member may never have been made. Each ion has the lowest form that any start reached. Other isomers weren't searched for, and may lie lower. The check that follows covers only the members that are marked as within it. On 36 measured adiabatic electron affinities of transition metals' compounds (mostly oxides and carbonyls, with only two halides), ωB97M-V is off by a mean of 0.20 eV (9.8%), which passes the limit of 12% that was set beforehand, as do its trends."], "members": [{"member": "IrCp(CO)2 (X = Cp)", "ωB97M-V": 0.08, "PBE0-D3(BJ)": 0.25, "r²SCAN-D4": 0.46, "B2GP-PLYP-D3(BJ)": 0.34}, {"member": "Ir(MeCp)(CO)2 (X = MeCp, methylcyclopentadienyl)", "ωB97M-V": 0.07, "PBE0-D3(BJ)": 0.23, "r²SCAN-D4": 0.45, "B2GP-PLYP-D3(BJ)": 0.31}, {"member": "Ir(EtCp)(CO)2 (X = EtCp, ethylcyclopentadienyl)", "ωB97M-V": 0.04, "PBE0-D3(BJ)": 0.2, "r²SCAN-D4": 0.43, "B2GP-PLYP-D3(BJ)": 0.29}, {"member": "Ir(C5Me5)(CO)2 (X = C5Me5, pentamethylcyclopentadienyl)", "note": "In ωB97M-V the anion lies above the neutral and a free electron, so it's at best metastable.", "ωB97M-V": -0.09, "PBE0-D3(BJ)": 0.06, "r²SCAN-D4": 0.29, "B2GP-PLYP-D3(BJ)": 0.13}, {"member": "Ir(allyl)(CO)2 (X = allyl, allyl)", "ωB97M-V": 0.55, "PBE0-D3(BJ)": 0.7, "r²SCAN-D4": 0.8, "B2GP-PLYP-D3(BJ)": 0.61, "CCSD(T)": 0.62}, {"member": "IrH(CO)2 (X = H)", "ωB97M-V": 1.59, "PBE0-D3(BJ)": 1.71, "r²SCAN-D4": 1.83, "B2GP-PLYP-D3(BJ)": 1.78, "CCSD(T)": 1.68}, {"member": "IrMe(CO)2 (X = Me)", "ωB97M-V": 1.57, "PBE0-D3(BJ)": 1.67, "r²SCAN-D4": 1.78, "B2GP-PLYP-D3(BJ)": 1.77, "CCSD(T)": 1.72}, {"member": "Ir(SiH3)(CO)2 (X = SiH3, silyl)", "ωB97M-V": 1.83, "PBE0-D3(BJ)": 1.95, "r²SCAN-D4": 2.04, "B2GP-PLYP-D3(BJ)": 1.83, "CCSD(T)": 1.82}, {"member": "IrF(CO)2 (X = F)", "ωB97M-V": 1.77, "PBE0-D3(BJ)": 1.85, "r²SCAN-D4": 1.94, "B2GP-PLYP-D3(BJ)": 1.95, "CCSD(T)": 1.85}, {"member": "IrCl(CO)2 (X = Cl)", "ωB97M-V": 2.02, "PBE0-D3(BJ)": 2.07, "r²SCAN-D4": 2.15, "B2GP-PLYP-D3(BJ)": 2.16, "CCSD(T)": 2.07}, {"member": "IrBr(CO)2 (X = Br)", "ωB97M-V": 2.1, "PBE0-D3(BJ)": 2.14, "r²SCAN-D4": 2.21, "B2GP-PLYP-D3(BJ)": 2.22, "CCSD(T)": 2.15}, {"member": "IrI(CO)2 (X = I)", "ωB97M-V": 2.24, "PBE0-D3(BJ)": 2.25, "r²SCAN-D4": 2.31, "B2GP-PLYP-D3(BJ)": 2.31, "CCSD(T)": 2.24}, {"member": "Ir(acac)(CO)2 (X = acac, acetylacetonato)", "ωB97M-V": 0.44, "PBE0-D3(BJ)": 0.62, "r²SCAN-D4": 0.75, "B2GP-PLYP-D3(BJ)": 0.51}, {"member": "Ir(hfac)(CO)2 (X = hfac, hexafluoroacetylacetonato)", "ωB97M-V": 2.04, "PBE0-D3(BJ)": 2.16, "r²SCAN-D4": 2.26, "B2GP-PLYP-D3(BJ)": 2.05}, {"member": "Ir(thd)(CO)2 (X = thd, 2,2,6,6-tetramethyl-3,5-heptanedionato)", "ωB97M-V": 0.6, "PBE0-D3(BJ)": 0.75, "r²SCAN-D4": 0.91, "B2GP-PLYP-D3(BJ)": 0.64}, {"member": "Ir(Me-amd)(CO)2 (X = Me-amd, N,N'-dimethylacetamidinato)", "ωB97M-V": 0.05, "PBE0-D3(BJ)": 0.18, "r²SCAN-D4": 0.33, "B2GP-PLYP-D3(BJ)": 0.14}, {"member": "Ir(iPr-amd)(CO)2 (X = iPr-amd, N,N'-diisopropylacetamidinato)", "ωB97M-V": 0.1, "PBE0-D3(BJ)": 0.22, "r²SCAN-D4": 0.37, "B2GP-PLYP-D3(BJ)": 0.17}], "agreement": {"margin": 0.05, "all methods": {"on_each_member's_sign": {"agree": 14, "disagree": 1, "too_close_to_tell": 2}, "on_each_pair's_order": {"agree": 116, "disagree": 3, "too_close_to_tell": 17}}, "PBE0-D3(BJ) against ωB97M-V": {"on_each_member's_sign": {"agree": 14, "disagree": 1, "too_close_to_tell": 2}, "on_each_pair's_order": {"agree": 122, "disagree": 0, "too_close_to_tell": 14}, "mean_difference": 0.118, "mean_absolute_difference_as_percent_of_the_mean_size": 11.7, "mean_absolute_difference_in_changes_between_members_as_percent_of_their_mean_size": 5.3}, "r²SCAN-D4 against ωB97M-V": {"on_each_member's_sign": {"agree": 14, "disagree": 1, "too_close_to_tell": 2}, "on_each_pair's_order": {"agree": 119, "disagree": 1, "too_close_to_tell": 16}, "mean_difference": 0.254, "mean_absolute_difference_as_percent_of_the_mean_size": 25.1, "mean_absolute_difference_in_changes_between_members_as_percent_of_their_mean_size": 11.2}, "B2GP-PLYP-D3(BJ) against ωB97M-V": {"on_each_member's_sign": {"agree": 14, "disagree": 1, "too_close_to_tell": 2}, "on_each_pair's_order": {"agree": 119, "disagree": 2, "too_close_to_tell": 15}, "mean_difference": 0.13, "mean_absolute_difference_as_percent_of_the_mean_size": 12.9, "mean_absolute_difference_in_changes_between_members_as_percent_of_their_mean_size": 9.9}, "CCSD(T) against ωB97M-V": {"on_each_member's_sign": {"agree": 8, "disagree": 0}, "on_each_pair's_order": {"agree": 26, "disagree": 0, "too_close_to_tell": 2}, "mean_difference": 0.06, "mean_absolute_difference_as_percent_of_the_mean_size": 3.7, "mean_absolute_difference_in_changes_between_members_as_percent_of_their_mean_size": 10.6}}}, {"quantity": "the peak of the total cross section for ionisation by electrons, in Å²", "methods_and_checks": ["The binary-encounter-Bethe (BEB) model, on PySCF's Hartree–Fock orbitals with its threshold moved to DFT's ionisation energy, or on G₀W₀'s levels from ωB97X-D3(BJ). Both have core potentials beyond Ne. On 1 measured peak cross section of a transition metal's compound, BEB on Hartree–Fock's levels is off by 0.30 Å² (2.0%), but that is too few to judge."], "members": [{"member": "IrCp(CO)2 (X = Cp)", "BEB on Hartree–Fock's levels": 20.6, "BEB on G₀W₀'s levels": 24.4}, {"member": "Ir(MeCp)(CO)2 (X = MeCp, methylcyclopentadienyl)", "BEB on Hartree–Fock's levels": 23.1, "BEB on G₀W₀'s levels": 27.4}, {"member": "Ir(EtCp)(CO)2 (X = EtCp, ethylcyclopentadienyl)", "BEB on Hartree–Fock's levels": 25.6, "BEB on G₀W₀'s levels": 30.2}, {"member": "Ir(C5Me5)(CO)2 (X = C5Me5, pentamethylcyclopentadienyl)", "BEB on Hartree–Fock's levels": 33.3, "BEB on G₀W₀'s levels": 39.4}, {"member": "Ir(allyl)(CO)2 (X = allyl, allyl)", "BEB on Hartree–Fock's levels": 18.2, "BEB on G₀W₀'s levels": 21.3}, {"member": "IrH(CO)2 (X = H)", "BEB on Hartree–Fock's levels": 11.8, "BEB on G₀W₀'s levels": 13.8}, {"member": "IrMe(CO)2 (X = Me)", "BEB on Hartree–Fock's levels": 14.0, "BEB on G₀W₀'s levels": 16.3}, {"member": "Ir(SiH3)(CO)2 (X = SiH3, silyl)", "BEB on Hartree–Fock's levels": 15.4, "BEB on G₀W₀'s levels": 17.8}, {"member": "IrF(CO)2 (X = F)", "BEB on Hartree–Fock's levels": 10.8, "BEB on G₀W₀'s levels": 12.8}, {"member": "IrCl(CO)2 (X = Cl)", "BEB on Hartree–Fock's levels": 13.1, "BEB on G₀W₀'s levels": 15.2}, {"member": "IrBr(CO)2 (X = Br)", "BEB on Hartree–Fock's levels": 13.9, "BEB on G₀W₀'s levels": 16.0}, {"member": "IrI(CO)2 (X = I)", "BEB on Hartree–Fock's levels": 15.0, "BEB on G₀W₀'s levels": 17.2}, {"member": "Ir(acac)(CO)2 (X = acac, acetylacetonato)", "BEB on Hartree–Fock's levels": 24.0, "BEB on G₀W₀'s levels": 28.4}, {"member": "Ir(hfac)(CO)2 (X = hfac, hexafluoroacetylacetonato)", "BEB on Hartree–Fock's levels": 24.6, "BEB on G₀W₀'s levels": 29.7}, {"member": "Ir(thd)(CO)2 (X = thd, 2,2,6,6-tetramethyl-3,5-heptanedionato)", "BEB on Hartree–Fock's levels": 38.6, "BEB on G₀W₀'s levels": 45.4}, {"member": "Ir(Me-amd)(CO)2 (X = Me-amd, N,N'-dimethylacetamidinato)", "BEB on Hartree–Fock's levels": 24.5, "BEB on G₀W₀'s levels": 28.9}, {"member": "Ir(iPr-amd)(CO)2 (X = iPr-amd, N,N'-diisopropylacetamidinato)", "BEB on Hartree–Fock's levels": 34.3, "BEB on G₀W₀'s levels": 40.3}], "agreement": {"BEB on G₀W₀'s levels against BEB on Hartree–Fock's levels": {"on_each_member's_sign": {"agree": 17, "disagree": 0}, "on_each_pair's_order": {"agree": 136, "disagree": 0}, "mean_difference": 3.75, "mean_absolute_difference_as_percent_of_the_mean_size": 17.7, "mean_absolute_difference_in_changes_between_members_as_percent_of_their_mean_size": 19.4}}}, {"quantity": "the mean static electronic polarisability, in Å³", "methods_and_checks": ["ωB97M-V without its VV10 term, in PySCF, with all electrons in x2c-TZVPPall and diffuse functions. The polarisability is the electronic part alone, from the dipole in small static fields. The check that follows covers only the members that are marked as within it. On 16 measured polarisabilities (of hydrides, halides, three metallocenes and OsO4), ωB97M-V is off by a mean of 0.31 Å³ (3.6%), which passes the limit of 6% that was set beforehand, as do its trends."], "members": [{"member": "IrCp(CO)2 (X = Cp)", "ωB97M-V": 17.3}, {"member": "Ir(MeCp)(CO)2 (X = MeCp, methylcyclopentadienyl)", "ωB97M-V": 19.2}, {"member": "Ir(EtCp)(CO)2 (X = EtCp, ethylcyclopentadienyl)", "ωB97M-V": 20.9}, {"member": "Ir(C5Me5)(CO)2 (X = C5Me5, pentamethylcyclopentadienyl)", "ωB97M-V": 26.5}, {"member": "Ir(allyl)(CO)2 (X = allyl, allyl)", "ωB97M-V": 15.4}, {"member": "IrH(CO)2 (X = H)", "ωB97M-V": 11.0}, {"member": "IrMe(CO)2 (X = Me)", "ωB97M-V": 12.3}, {"member": "Ir(SiH3)(CO)2 (X = SiH3, silyl)", "ωB97M-V": 14.9}, {"member": "IrF(CO)2 (X = F)", "ωB97M-V": 9.43}, {"member": "IrCl(CO)2 (X = Cl)", "ωB97M-V": 12.0}, {"member": "IrBr(CO)2 (X = Br)", "ωB97M-V": 13.3}, {"member": "IrI(CO)2 (X = I)", "ωB97M-V": 15.6}, {"member": "Ir(acac)(CO)2 (X = acac, acetylacetonato)", "ωB97M-V": 20.7}, {"member": "Ir(hfac)(CO)2 (X = hfac, hexafluoroacetylacetonato)", "ωB97M-V": 21.0}, {"member": "Ir(thd)(CO)2 (X = thd, 2,2,6,6-tetramethyl-3,5-heptanedionato)", "ωB97M-V": 31.6}, {"member": "Ir(Me-amd)(CO)2 (X = Me-amd, N,N'-dimethylacetamidinato)", "ωB97M-V": 19.9}, {"member": "Ir(iPr-amd)(CO)2 (X = iPr-amd, N,N'-diisopropylacetamidinato)", "ωB97M-V": 26.8}]}]}